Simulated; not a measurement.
{"film": "amorphous As₂Se₃", "guest": "K", "method": "Plane-wave PAW DFT in our DFT code, at Γ, in fixed periodic cells with one added atom of the guest. Many starts were proposed by a learned potential, and r²SCAN found every structure here, with a cutoff of 330 eV, coarse grids and a held total spin. Energies are single points at those structures, with a free spin and the program's search for lower electronic states, in r²SCAN, r²SCAN+rVV10 and PBEsol at 570 eV, and in HSE06 and DD-PBE0 at 510 eV. (The cutoffs are smooth, and the program's warnings quote their upper ends, 10% higher.) Another method may prefer another site, spin or path than r²SCAN's. DD-PBE0 is PBE0 with 1/ε∞ of exact exchange, here 0.13. A full shell with a wide gap was tested for a magnetic state only in r²SCAN. There is no spin–orbit coupling, and no thermal or zero-point term. A cell's highest filled and lowest empty Kohn–Sham levels are given where they lie at the guest, shifted for its images, which can put them outside the gap.", "cells": "The film is modelled by 6 periodic cells, with no surface, which were chosen from 10 for a low energy and a wide gap. First a learned NEP potential quenched them from the melt at a median rate of about 0.5 K/ps under 0.3 GPa, and the learned PET-MAD-S 1.6 annealed those. r²SCAN, in an earlier build of our DFT code, then aged each by keeping whichever of over 100 local disturbances lowered it, and r²SCAN+rVV10 relaxed it to zero stress. This record uses 2 of them.", "check_against_measurements": "We found no measured energy of solution or charge level to check these against. The charges missed their comparison: cells with Cu, Ag or Au are stablest at −1 at mid-gap, while tracers of all three drift as about +1 in the real glass. In HSE06, +1 lies under 0.1 eV higher (4% of the gap or less). The guest's Bader charge is nearly the same at both, so the glass holds the two further electrons. Ten ions' bonds in silica, two silicate glasses and As₂Se₃ were a mean of 3.7% from those in X-ray absorption, and mostly too long, which missed our mark of 3%. The measured ions have compensating charges nearby, which these lack, and six are in a glass of another composition.", "known_errors": "Cells scatter by a median 0.14 eV, and in 10 trials another seed's first search moved the stablest energy by a mean of 0.15 eV (each about 6% of a typical one), and at worst by 0.65 eV. In cells four times as large, 9 energies at charge +1 moved by a mean of 0.02 eV (about 1%), 16 at +2 by 0.10 eV (2%), and 10 at higher charges by 0.25 eV (5%), and at worst by 0.53 eV. About a tenth of charged sites have a potential that is centred away from the guest, and can be further off. VASP's r²SCAN, at the same structures, differed from 21 energies of solution by a mean of 0.04 eV (1.5%). A search twice as hard found a site over 0.1 eV lower for 16 of 81 charges, and ended that much higher for 3. Real films have rarer and deeper sites, and other defects, than a few small cells do, and their density may differ.", "film_alone": {"atoms_in_a_cell": {"As": 42, "Se": 63}, "density_g_per_cm3": 4.47, "r²SCAN_permittivity_at_Γ_as_a_median_of_three_cells": {"static": 10.57, "optical": 7.47}, "gap_at_Γ_eV": {"r²SCAN": 1.52, "r²SCAN+rVV10": 1.5, "PBEsol": 1.23, "HSE06": 2.0, "DD-PBE0": 2.0}, "flaws_summed_over_these_cells": {"As with 4 bonds": 1, "Se with 3 bonds": 2, "Se with 1 bonds": 1}}, "definitions": "An energy of solution is that of moving one atom from its own crystal (bcc K, relaxed in each semilocal method on a dense mesh), or from the vacuum, to the lowest site found in a cell. Any electrons go to or from the middle of that method's gap. A real contact sets another Fermi level, and each eV higher adds the charge × 1 eV, so a negative energy needn't mean that the metal dissolves. A charge is the whole cell's, and needn't be the guest's oxidation state. Its images are corrected by Kumagai and Oba's scheme. Charges from 0 to +1 were tried. A learned potential relaxed over 100 starts in a cell, in its voids and its bonds, and at each charge r²SCAN relaxed the lowest few and some others. The guest replaces no atom, so a slow reaction with the film could end lower. A charge has values only if r²SCAN leaves no loose electron, hole or spin in the film in at least half of the cells, though the film's own bonds may take up or give a pair of electrons. A level under 0 or over the gap lies in a band. Two of the film's atoms count as bonded up to 0.33 Å over their covalent radii's sum, unless both are Si, Ge, B or P and they share two or more N, O or C neighbours. A bond is listed as broken or made only if their distance also changes by over 0.5 Å, and a metal's contacts with metals, Si or Ge aren't listed.", "stablest_charge_at_mid-gap": {"r²SCAN": "+1", "r²SCAN+rVV10": "+1", "PBEsol": "+1", "HSE06": "+1", "DD-PBE0": "+1"}, "its_mean_energy_of_solution_eV": {"from_its_crystal": {"r²SCAN": -2.16, "r²SCAN+rVV10": -2.35, "PBEsol": -2.06}, "from_the_free_atom": {"r²SCAN": -3.0, "r²SCAN+rVV10": -3.26, "PBEsol": -2.98, "HSE06": -2.81, "DD-PBE0": -2.73}}, "references'_moments_μB": {"the_free_atom": 1.0}, "methods_agree_on": {"the_sign_from_its_crystal": true, "the_sign_from_the_free_atom": true}, "by_charge": {"+1": {"mean_from_its_crystal_eV": {"r²SCAN": -2.16, "r²SCAN+rVV10": -2.35, "PBEsol": -2.06}, "mean_from_the_free_atom_eV": {"r²SCAN": -3.0, "r²SCAN+rVV10": -3.26, "PBEsol": -2.98, "HSE06": -2.81, "DD-PBE0": -2.73}, "r²SCAN_lowest_sites": {"cell 1": {"from_its_crystal_eV": -2.06, "charge_correction_in_that_eV": 0.17, "film's_bonds_changed": "none", "neighbours_Å": "Se 3.20, Se 3.30, Se 3.37, Se 3.39, As 3.40, Se 3.40, As 3.45, As 3.71", "guest's_Bader_charge_e": 0.82, "cell's_moment_μB": 0, "atoms_within_3.6_Å_of_the_guest_xyz": "Se -2.15 -0.48 -2.33; Se 3.09 -0.61 -0.99; Se -0.24 3.22 -0.94; Se -0.04 0.52 3.35; As 1.43 2.98 0.81; Se 0.55 -2.85 -1.79; As -1.37 -1.48 2.80"}, "cell 2": {"from_its_crystal_eV": -2.26, "charge_correction_in_that_eV": 0.16, "film's_bonds_changed": "none", "neighbours_Å": "Se 3.23, Se 3.24, Se 3.31, Se 3.31, Se 3.35, Se 3.46, Se 3.51, Se 3.59", "guest's_Bader_charge_e": 0.82, "cell's_moment_μB": 0, "atoms_within_3.6_Å_of_the_guest_xyz": "Se -1.50 2.57 -1.27; Se -1.89 -2.33 1.20; Se -0.58 -0.89 -3.13; Se 3.26 -0.09 -0.55; Se 0.58 2.72 1.87; Se -1.47 1.72 2.61; Se 1.96 -0.67 2.84; Se 1.70 -3.16 0.11"}}}}, "charges_with_no_value": {"0": "In r²SCAN much of the spin lies in the film, away from the guest, in most or all of the cells."}, "doubts": ["Some of these results are doubtful; see the notes after them."], "notes_on_the_results": {"doubts": ["At charge +1 in cell 1, the guest binds to or undoes a flaw of the cell's own (As with 4 bonds), which may hold some of the charge, and may be rarer in a real film."]}, "run_times": ["the guest's starting places, by geometry alone, 2 runs: 8 to 15 s each on 4 vCPUs (AMD EPYC 9755).", "relaxations with a learned potential, and not DFT, 8 runs (106 atoms): 2 to 23 s each on one shared H100.", "relaxations at each charge, in r²SCAN at the searches' cutoff, in our DFT code, 2 runs (106 atoms): 48 to 96 s each on one H100.", "single points in r²SCAN, then r²SCAN+rVV10, then PBEsol, with the search for lower states, in our DFT code, 4 runs (105 to 106 atoms): 141 to 612 s each on 8 vCPUs (AMD EPYC, AMD EPYC 9755).", "single points in HSE06, then DD-PBE0, with the search for lower states, in our DFT code, 2 runs (105 atoms): 23 to 62 s each on one H200.", "single points in HSE06, then DD-PBE0, with the search for lower states, in our DFT code, 2 runs (106 atoms): 22 to 53 s each on one H100.", "relaxations of the film with the guest taken out, in r²SCAN at the searches' cutoff, in our DFT code, 2 runs (105 atoms): 111 to 113 s each on 4 vCPUs (AMD EPYC 9755).", "single points in r²SCAN, with the search for lower states, in our DFT code (105 atoms): 197 s on 8 vCPUs (AMD EPYC 9755).", "the free atom in r²SCAN, in our DFT code (1 atoms): 40 s on 8 vCPUs (AMD EPYC).", "the free atom in r²SCAN+rVV10, in our DFT code (1 atoms): 37 s on 8 vCPUs (AMD EPYC).", "the free atom in PBEsol, in our DFT code (1 atoms): 19 s on 8 vCPUs (AMD EPYC).", "the free atom in HSE06, in our DFT code (1 atoms): 25 s on 8 vCPUs (AMD EPYC).", "the free atom in DD-PBE0, in our DFT code (1 atoms): 44 s on 8 vCPUs (AMD EPYC 9755).", "the guest's own crystal, relaxed in r²SCAN, in our DFT code (1 atoms): 12 s on 8 vCPUs (AMD EPYC).", "the guest's own crystal, relaxed in r²SCAN+rVV10, in our DFT code (1 atoms): 15 s on 8 vCPUs (AMD EPYC).", "the guest's own crystal, relaxed in PBEsol, in our DFT code (1 atoms): 11 s on 8 vCPUs (AMD EPYC)."]}